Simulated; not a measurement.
{"formula": "Sc2PdAgGa4", "space_group": "Amm2", "property": "orbital make-up of the electronic states", "method": {"name": "r²SCAN, with Löwdin's projections of the states", "program": "our DFT code", "known_error": "In our tests on 61 crystals, our DFT code and VASP agreed within 0.05 eV on a centre and 1 point on a share nine times in ten, but another choice of orbitals often changes a share by 10 to 60% of itself, and typically moves a centre by 0.1 eV, or by 0.3 for an early metal's d and 0.7 for a metal's p."}, "notes": ["Our DFT code projects the states on free atoms' orbitals, made orthogonal by Löwdin's method, and our own script averages over energy, so counts and shares are approximate.", "A shell's centre is the mean energy of the middle 80% of its filled states, over all its element's atoms, and its marks are the means around their 10% and 90% points. Its count includes its share of the bonds, so a formally empty shell has one too.", "Energies are from the Fermi level, and states are counted down to −12 eV, or −17 for Sc 3d, Ga 4s and Ga 4p. A shell may have gaps between its marks, so its centre is a mean and needn't be a level. Weight in a distant band can pull a mark far out, and the centre too.", "Densities of states are of both spins, and are converged to about 5%, except beside narrow peaks and in dips. Those at the Fermi level are averaged over about 0.1 eV, so beside a steep edge they take in its tail.", "The rest of the states lies in shells that aren't named, such as most elements' outer s, or in no orbital, as between the atoms. Most metals' empty p shells aren't projected on, so their neighbours' counts and shares take in part of that weight.", "The d shell of Sc is wide enough to take in part of the neighbours' states, so its weight in the filled states and at the Fermi level can be too high."], "structure": {"cell": {"a": 6.416, "b": 4.303, "c": 9.947}, "sites": [["Sc", "2a", 0, 0, 0], ["Sc", "2b", 0.5, 0, 0.1692], ["Pd", "2a", 0, 0, 0.2857], ["Ag", "2b", 0.5, 0, 0.8805], ["Ga", "4c", 0.1976, 0, 0.7057], ["Ga", "4c", 0.2949, 0, 0.4597]], "relaxed_in": "r²SCAN", "starting_structure": "a calculated one from the Open Quantum Materials Database"}, "values": {"filled_shells": {"Sc 3d": {"electrons_per_atom": 1.8, "centre_eV": -1.94, "lower_mark_eV": -6.2, "upper_mark_eV": -0.3}, "Pd 4d": {"electrons_per_atom": 9.2, "centre_eV": -3.79, "lower_mark_eV": -5.1, "upper_mark_eV": -2.3}, "Ag 4d": {"electrons_per_atom": 9.6, "centre_eV": -5.97, "lower_mark_eV": -6.9, "upper_mark_eV": -4.7}, "Ga 4s": {"electrons_per_atom": 1.1, "centre_eV": -7.03, "lower_mark_eV": -9.6, "upper_mark_eV": -2.4}, "Ga 4p": {"electrons_per_atom": 2.4, "centre_eV": -3.31, "lower_mark_eV": -7.6, "upper_mark_eV": -0.8}}, "states_at_the_fermi_level_per_eV_per_atom": 0.28, "mean_states_per_eV_per_atom_in_ranges_from_the_fermi_level": {"−1.5 to 0 eV": 0.47, "−0.3 to 0 eV": 0.31, "0 to 0.3 eV": 0.3, "0 to 1.5 eV": 0.46}, "shares_at_the_fermi_level_percent": {"Sc 3d": 55, "Ga 4p": 30, "Pd 4d": 5, "Ga 4s": 3, "Ag 4d": 2, "the rest": 5}, "states_at_the_fermi_level_per_eV_per_atom_of_its_element": {"Sc 3d": 0.6, "Pd 4d": 0.1, "Ag 4d": 0.051, "Ga 4s": 0.017, "Ga 4p": 0.16}}, "ground_state": {"method": "r²SCAN", "program": "our DFT code", "energy_above_hull_meV_per_atom": 48, "magnetic_order": "none"}, "notes_on_the_results": {"notes": ["Within 1.5 eV of the Fermi level the density of states, per eV and atom and averaged over about 0.1 eV, is highest (0.88) at the upper end of that range. Within 1.5 eV of the Fermi level it is lowest (0.25) at +0.05 eV."]}, "run_times": {"this_property": ["Our DFT code, r²SCAN single point with density of states (8 atoms, 486 k-points, 2,890-point k-mesh for the density of states): 48 s on 16 vCPUs (AMD EPYC)."]}}